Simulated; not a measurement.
{"formula": "Ta2Nb3Mo2", "space_group": "C2/m", "property": "orbital make-up of the electronic states", "method": {"name": "r²SCAN, with Löwdin's projections of the states", "program": "our DFT code", "known_error": "In our tests on 61 crystals, our DFT code and VASP agreed within 0.05 eV on a centre and 1 point on a share nine times in ten, but another choice of orbitals often changes a share by 10 to 60% of itself, and typically moves a centre by 0.1 eV, or by 0.3 for an early metal's d and 0.7 for a metal's p."}, "notes": ["Our DFT code projects the states on free atoms' orbitals, made orthogonal by Löwdin's method, and our own script averages over energy, so counts and shares are approximate.", "A shell's centre is the mean energy of the middle 80% of its filled states, over all its element's atoms, and its marks are the means around their 10% and 90% points. Its count includes its share of the bonds, so a formally empty shell has one too.", "Energies are from the Fermi level, and states are counted down to −17 eV. A shell may have gaps between its marks, so its centre is a mean and needn't be a level. Weight in a distant band can pull a mark far out, and the centre too.", "Densities of states are of both spins, and are converged to about 5%, except beside narrow peaks and in dips. Those at the Fermi level are averaged over about 0.1 eV, so beside a steep edge they take in its tail.", "The rest of the states lies in shells that aren't named, such as most elements' outer s, or in no orbital, as between the atoms. Most metals' empty p shells aren't projected on, so their neighbours' counts and shares take in part of that weight.", "These states are calculated without spin–orbit coupling, which would split Ta 5d."], "caution": "The crystal's structure or ground state is in some doubt; see the notes after the results.", "structure": {"cell": {"a": 9.894, "b": 4.527, "c": 5.422, "beta": 95.69}, "sites": [["Ta", "4i", 0.4227, 0, 0.7119], ["Nb", "2a", 0, 0, 0], ["Nb", "4i", 0.2845, 0, 0.1586], ["Mo", "4i", 0.1391, 0, 0.5738]], "relaxed_in": "r²SCAN", "starting_structure": "a calculated one from the Alexandria database"}, "values": {"filled_shells": {"Ta 5d": {"electrons_per_atom": 3.9, "centre_eV": -1.9, "lower_mark_eV": -3.6, "upper_mark_eV": -0.4}, "Nb 4d": {"electrons_per_atom": 4.2, "centre_eV": -1.86, "lower_mark_eV": -3.7, "upper_mark_eV": -0.4}, "Mo 4d": {"electrons_per_atom": 5.3, "centre_eV": -2.01, "lower_mark_eV": -3.7, "upper_mark_eV": -0.6}}, "states_at_the_fermi_level_per_eV_per_atom": 0.91, "mean_states_per_eV_per_atom_in_ranges_from_the_fermi_level": {"−1.5 to 0 eV": 1.27, "−0.3 to 0 eV": 1.15, "0 to 0.3 eV": 0.75, "0 to 1.5 eV": 0.53}, "shares_at_the_fermi_level_percent": {"Nb 4d": 40, "Ta 5d": 27, "Mo 4d": 17, "the rest": 16}, "states_at_the_fermi_level_per_eV_per_atom_of_its_element": {"Ta 5d": 0.85, "Nb 4d": 0.86, "Mo 4d": 0.55}}, "ground_state": {"method": "r²SCAN", "program": "our DFT code", "energy_above_hull_meV_per_atom": 27, "magnetic_order": "none"}, "notes_on_the_results": {"notes": ["Within 1.5 eV of the Fermi level the density of states, per eV and atom and averaged over about 0.1 eV, is highest (1.45) at −0.75 eV. It stays above half of that from −2.23 to +0.18 eV, which reaches beyond those 1.5 eV. Within 1.5 eV of the Fermi level it is lowest (0.44) at +1.00 eV.", "The remaining notes are on the crystal's structure and ground state.", "Another structure of this formula, one from Alexandria in space group R-3m, lies 16 meV per atom below the crystal."]}, "run_times": {"this_property": ["Our DFT code, r²SCAN single point with density of states (7 atoms, 567 k-points, 3,072-point k-mesh for the density of states): 22 s on 16 vCPUs (AMD EPYC)."]}}